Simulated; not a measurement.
{"formula": "BaSrAs2", "space_group": "P-62m", "property": "relaxed structure and formation energy", "method": {"name": "r²SCAN+rVV10", "program": "dft", "known_error": "On compounds with a large volume per atom in our tests, it missed measured formation enthalpies by 0.06 eV per atom and volumes by 1.7% on average. Its competing phases and elements may have used any of our builds. Put on one zero, their energies agreed within 0.13 meV per atom in nine of ten, but about one magnetic run in fifty ended in another state."}, "notes": ["A learned potential took the relaxation's first steps, and DFT finished it. No distortion of lower symmetry was looked for, except any that an order of spins or orbitals brings, so the crystal may be unstable against one.", "The hull is built from a list of measured and predicted phases of these elements, in the same method. Most of those were relaxed by a learned potential and then loosely by DFT, which in a few left the potential's cell as it was.", "A label such as As1 counts that element's sites, in the structure's order.", "The formation energy is relative to bcc Ba, fcc Sr (ferromagnetic in r²SCAN+rVV10, unlike the real metal; the moments lower that metal by about 8 meV per Sr atom) and grey As.", "Our list of phases has no other structure of this formula, so none was compared."], "caution": "Some of these results are doubtful; see the notes after them.", "values": {"formation_energy_eV_per_atom": -1.3, "energy_above_hull_meV_per_atom": 3, "cohesive_energy_eV_per_atom": 3.87, "band_gap_eV": 0.56, "gap_is_direct": false, "least_direct_gap_eV": 0.87, "density_g_per_cm3": 4.69, "volume_Å3_per_atom": 33.15, "magnetic_order": "none", "dimensions_of_bonding": 3, "is_polar": false, "nearest_neighbours_Å": {"As–As": 2.51, "Sr–As": 3.18, "Ba–As": 3.29}, "neighbours": {"Ba": "6 As (2 at 3.29 and 4 at 3.35 Å)", "Sr": "6 As (4 at 3.18 and 2 at 3.26 Å)", "As1": "1 As at 2.55 Å, 3 Sr at 3.26 Å and 3 Ba at 3.29 Å", "As2": "1 As at 2.51 Å, 3 Sr at 3.18 Å and 3 Ba at 3.35 Å"}, "lowest_mixture_of_other_formulas": [{"formula": "Ba2Sr3As4", "space_group": "P2_1/c", "share_of_atoms": 0.45, "formation_energy_eV_per_atom": -1.375, "structure_is_by_analogy": true}, {"formula": "Ba3As4", "space_group": "Fdd2", "share_of_atoms": 0.35, "formation_energy_eV_per_atom": -1.213, "structure_is_by_analogy": true}, {"formula": "SrAs", "space_group": "P-62m", "share_of_atoms": 0.2, "formation_energy_eV_per_atom": -1.297, "structure_is_from": "the Materials Project"}], "energy_above_that_mixture_meV_per_atom": 3}, "structure": {"cell": {"a": 8.446, "c": 6.439}, "sites": [["Ba", "3f", 0.3595, 0, 0], ["Sr", "3g", 0.6901, 0, 0.5], ["As", "2e", 0, 0, 0.1976], ["As", "4h", "1/3", "2/3", 0.3052]], "relaxed_in": "r²SCAN+rVV10", "before_relaxation": {"source": "a calculated one from the Open Quantum Materials Database", "space_group": "P-62m", "cell": {"a": 8.533, "c": 6.475}, "sites": [["Ba", "3f", 0.3583, 0, 0], ["Sr", "3g", 0.6887, 0, 0.5], ["As", "2e", 0, 0, 0.1993], ["As", "4h", "1/3", "2/3", 0.3038]]}}, "notes_on_the_results": {"notes": ["With a gap as narrow as this crystal's, r²SCAN+rVV10 can put the wrong valley lowest, as it does in Ge.", "Through its 6 As, Ba shares edges with 6 Ba and 6 Sr, and corners with 6 Sr. Through its 6 As, Sr shares edges with 6 Ba and 6 Sr, and corners with 6 Ba.", "The relaxed crystal is itself among the listed phases, one from OQMD.", "No moments survive from a start with parallel spins.", "The band gap is indirect, from Γ to A. The least direct gap lies at A.", "At its size, the gap in r²SCAN+rVV10 is typically 20 to 40% too narrow, by our tests, and can be under half the real one."]}, "run_times": {"relaxation_and_ground_state": ["The learned potential PET-MAD, first guess at the structure, which DFT may not use (12 atoms): 14 s on 4 vCPUs (AMD EPYC).", "r²SCAN+rVV10 single point, 2 runs (12 atoms): 24 s (150 k-points) and 26 s (36 k-points, spin-polarised) on 4 vCPUs (AMD EPYC).", "r²SCAN+rVV10 relaxation (12 atoms, 80 k-points, 5 steps): 12 s on 16 vCPUs (AMD EPYC).", "r²SCAN+rVV10 single point with band energies (12 atoms, 80 k-points, bands at 64 k-points): 15 s on 16 vCPUs (AMD EPYC).", "r²SCAN+rVV10 single point with band energies, 2 runs (12 atoms, 80 k-points): 17 s (bands at 13 k-points) and 22 s (bands at 6 k-points) on 4 vCPUs (AMD EPYC).", "Together these used 14 vCPU-minutes."]}}